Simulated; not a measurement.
{"formula": "Ca2AgBiS4", "space_group": "Fmm2", "property": "refractive index and optical absorption", "method": {"name": "r²SCAN with spin–orbit coupling, by independent particles, with the shift that would give HSE06's gap without the coupling, and without excitons, local fields or phonons", "program": "dft", "known_error": "In our tests it missed 15 measured gaps of compounds of Tl, Pb or Bi by 0.4 eV on average, mostly too low, and eight refractive indices were 4% too high."}, "notes": ["Each transition is smeared by 0.1 eV, which limits how well an onset is placed.", "The remaining notes are on the crystal's structure and ground state.", "The ground state's two gaps alone don't show whether spin–orbit coupling has inverted the bands.", "r²SCAN puts Cu's and Ag's filled d levels too high, so such a compound's gap is typically 0.6 to 1.1 eV too narrow, and can close.", "With spin–orbit coupling a gap in r²SCAN is usually too narrow, unless the bands are inverted, so it needn't be nearer the real one than the gap without."], "caution": "Some of these results are doubtful; see the notes after them.", "values": {"refractive_index_at_long_wavelengths": 3.18, "electronic_permittivity": 10.1, "refractive_index_at_589_nm": 3.25, "refractive_index_at_589_nm_by_polarisation": {"along a": 3.35, "along b": 3.15, "along c": 3.25}, "birefringence_at_long_wavelengths": 0.351, "birefringence_at_589_nm": 0.199, "abbe_number": null, "onset_of_direct_absorption_at_1_per_μm_eV": 0.79, "onset_above_band_gap_eV": 0.15, "onset_of_direct_absorption_at_10_per_μm_eV": 1.75, "direct_absorption_at_589_nm_per_μm": 17, "efficiency_of_an_ideal_solar_cell_0.5_μm_thick_by_direct_absorption_percent": 18.5}, "structure": {"cell": {"a": 8.003, "b": 11.466, "c": 8.03}, "sites": [["Ag", "4a", 0, 0, 0], ["Ca", "8b", 0.25, 0.25, 0.2178], ["Bi", "4a", 0, 0, 0.4846], ["S", "8c", 0, 0.2459, 0.4687], ["S", "8d", 0.2394, 0, 0.7117]], "relaxed_in": "r²SCAN", "starting_structure": "a calculated one from the Alexandria database"}, "ground_state": {"method": "r²SCAN", "program": "dft", "energy_above_hull_meV_per_atom": 13, "magnetic_order": "none"}, "notes_on_the_results": {"notes": ["Every transition is moved up by 0.46 eV, which without the coupling would make the least direct gap 1.40 eV, as in HSE06. The coupling narrows r²SCAN's least direct gap by 0.66 eV, to 0.28 eV, which the shift makes 0.74 eV. It narrows r²SCAN's band gap by 0.67 eV, and the same change turns the 1.31 eV in HSE06 into 0.63 eV.", "Some polarisation reaches 1 per μm at 0.76 eV, and at 1.04 eV all of them do, a spread of 0.28 eV. By axis, it is first reached at 0.76 eV along a, 1.04 eV along b and 0.79 eV along c.", "Up to 8 eV, the mean ε₂, smoothed, has peaks of 11 at 3.7 eV and 6.3 at 7.3 eV.", "Light of 589 nm lies above the direct gap, so the index there is the real part of a complex one, which we haven't tested and which can change fast with the wavelength. The mean index doesn't rise from 656 nm to 486, where it is 3.37 and 3.21, so it has no Abbe number.", "Sunlight (AM1.5G) offers 61.2 mA/cm² above the band gap of 0.63 eV, of which a film 500 nm thick on a mirror, with no reflection at its front, absorbs 55.8 by direct transitions. With only the radiative loss of a perfect absorber with that gap, a film's efficiency would be 18.5%. That is as uncertain as the absorption near the edge.", "Without the coupling, by the same functional and shift, absorption would reach 1 per μm at 1.43 eV, which is 0.12 eV above its band gap of 1.31 eV; the spread between polarisations would be 0.95 eV; at 589 nm the absorption would be 10 per μm and the index 3.34; a film's efficiency would be 29.1%.", "The shift exceeds the unshifted direct gap with the coupling, so the strength of the absorption near the edge is uncertain. The coupling could be strong enough here to have inverted the bands, which this crystal's symmetry wouldn't show. If it has, this isn't an ordinary insulator's spectrum."]}, "run_times": {"this_property": ["r²SCAN single point (8 atoms, 4×4×4 k-mesh): 14 s on 4 vCPUs (AMD EPYC).", "HSE06 single point with band energies (8 atoms, 75 k-points, bands at 8 k-points): 35 s on 16 vCPUs (AMD EPYC).", "HSE06 single point (8 atoms, 75 k-points): 95 s on 16 vCPUs (AMD EPYC).", "r²SCAN+SOC single point with band energies (8 atoms, 75 k-points, with a search for the band edges over many further k-points): 25 s on 16 vCPUs (AMD EPYC).", "r²SCAN+SOC ground state and band symmetries (8 atoms, 6×6×6 k-mesh): 42 s on 16 vCPUs (AMD EPYC).", "r²SCAN+SOC single point with independent-particle optics (8 atoms, 245 k-points, 6,615-point k-mesh for the optics, 90 empty bands): 14 min on 32 vCPUs (AMD EPYC).", "r²SCAN single point with independent-particle optics (8 atoms, 245 k-points, 6,615-point k-mesh for the optics, 45 empty bands): 3.4 min on 16 vCPUs (AMD EPYC).", "r²SCAN single point with independent-particle optics (8 atoms, 180 k-points, 45 empty bands): 2.9 min on 4 vCPUs (AMD EPYC).", "Together these used 9.7 vCPU-hours."]}}